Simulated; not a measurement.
{"formula": "Ta3S4", "space_group": "P6_3/m", "property": "Bader charges", "method": {"name": "r²SCAN, with Bader's analysis of the density", "program": "our DFT code", "known_error": "In our tests on over 100 crystals, our DFT code's and VASP's mean charges of an element differed by 0.01 e in the median, and by about 0.3 e at most, in perchlorates, where our DFT code's match a calculation with all the electrons."}, "notes": ["Sites are numbered by element in the order of the structure's list, and are given only where an element's atoms differ by 0.05 e or more.", "A Bader charge is not an oxidation state: in a salt it's usually smaller, and in an alloy it also counts how the atoms share the space.", "Our own script averages the atoms' charges, and gives any maximum of the density on a bond between two like atoms of a non-metal or metalloid to those atoms.", "Electrons between the atoms, as in an electride, count as an atom's unless the density has a maximum there.", "The values leave out spin–orbit coupling."], "values": {"mean_charges_e": {"Ta": 1.48, "S": -1.11}, "charges_of_unlike_sites_e": {"S1": -1.31, "S2": -1.04}, "mean_basin_volumes_Å3": {"Ta": 13.2, "S": 21.9}}, "structure": {"cell": {"a": 9.634, "c": 3.34}, "sites": [["Ta", "6h", 0.4846, 0.1099, 0.25], ["S", "2c", "1/3", "2/3", 0.25], ["S", "6h", 0.3461, 0.2851, 0.25]], "relaxed_in": "r²SCAN", "starting_structure": "a calculated one from the Open Quantum Materials Database"}, "ground_state": {"method": "r²SCAN", "program": "our DFT code", "energy_above_hull_meV_per_atom": 21, "magnetic_order": "none"}, "notes_on_the_results": {"notes": ["The basins leave out 5% of the cell, where the density is under 0.001 electrons per bohr³."]}, "run_times": {"this_property": ["Our DFT code, r²SCAN single point with Bader charges (14 atoms, 375 k-points): 41 s on 4 vCPUs (AMD EPYC)."]}}